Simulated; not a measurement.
{"formula": "Y4AgIn3", "space_group": "P4/mmm", "property": "plasma frequency and Fermi velocity", "method": {"name": "r²SCAN", "program": "The DFT code and BoltzTraP2 26.3.1", "known_error": "In our tests on 28 metals, its plasma frequencies missed the measured ones by 13% in the median and were mostly too high, most of all in the magnets Fe and FeSn, at 1.7 and 2.6 times the measured."}, "notes": ["BoltzTraP2 interpolated the bands from 110 irreducible k-points. The sums over the Fermi surface are at 300 K, without spin–orbit coupling. The plasma frequency is Drude's, unscreened. All electrons are taken to have one mean free path λ, which isn't calculated. Correlations that make electrons heavier are left out."], "structure": {"cell": {"a": 3.604, "c": 15.924}, "sites": [["Y", "2g", 0, 0, 0.1139], ["Y", "2g", 0, 0, 0.3704], ["Ag", "1c", 0.5, 0.5, 0], ["In", "1d", 0.5, 0.5, 0.5], ["In", "2h", 0.5, 0.5, 0.2407]], "relaxed_in": "r²SCAN", "starting_structure": "a calculated one from the Alexandria database"}, "values": {"plasma_frequency_eV": 3.11, "rms_fermi_velocity_1e5_m_per_s": 4.06, "resistivity_times_mean_free_path_1e-16_ohm_m2": 23.9, "lowest_plasma_frequency_eV": 2.8, "highest_plasma_frequency_eV": 3.24, "resistivity_times_mean_free_path_along_best_axis_1e-16_ohm_m2": 23.6, "resistivity_times_mean_free_path_along_worst_axis_1e-16_ohm_m2": 24.5}, "ground_state": {"method": "r²SCAN", "program": "dft", "energy_above_hull_meV_per_atom": 20, "magnetic_order": "none"}, "notes_on_the_results": {"notes": ["The plasma frequency is 3.24 eV in the ab plane and 2.80 along c, with a root mean square of 3.11. On their own k-mesh, these sums have 0.58 states per eV and atom at the Fermi level.", "The resistivity times λ is 23.6 × 10⁻¹⁶ Ω m² in the ab plane and 24.5 along c, with a harmonic mean of 23.9."]}, "run_times": {"this_property": ["r²SCAN single point with band energies, 2 runs (8 atoms, 256 k-points): 17 s (bands at 45 k-points) and 19 s (bands at 110 k-points) on 4 vCPUs (AMD EPYC).", "r²SCAN single point with band energies (8 atoms, 256 k-points, bands at 320 k-points): 18 s on 16 vCPUs (AMD EPYC).", "BoltzTraP2, band interpolation and Boltzmann transport, 2 runs (8 atoms): 5 s (8 bands, 45 irreducible k-points) and 6 s (9 bands, 110 irreducible k-points) on 4 vCPUs (AMD EPYC).", "Together these used 7.9 vCPU-minutes."]}}